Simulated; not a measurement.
{"formula": "La2Al2Ge", "space_group": "Cmcm", "property": "electric field gradients and quadrupole couplings", "method": {"name": "r²SCAN", "program": "dft", "known_error": "In our tests on 74 crystals, none a known magnet or with a U, 83 quadrupole couplings lay typically 10% from the measured ones, but small ones can be far off, and in four salts with nearly degenerate d orbitals Fe's Mössbauer splittings were mostly 1.6 to 3 times too large."}, "notes": ["The gradients are for atoms at rest. Vzz is the tensor's principal value of largest size. A coupling is the size of eQVzz/h, for the isotope's tabulated quadrupole moment Q (Stone, IAEA, INDC(NDS)-0833, 2021). A site's number counts its element's sites in the structure's order.", "The gradients are those of the magnetic state, whose order, uneven filling of the orbitals or slight distortion can give a site a gradient or an asymmetry that the structure's symmetry forbids. Where it makes a site's atoms differ, the largest is given. An NQR line leaves out the hyperfine field of that order, which would split it.", "The remaining notes are on the crystal's structure and ground state.", "r²SCAN can give a metal moments that are too large, or that the real one lacks, and can choose the wrong order."], "caution": "Some of these results are doubtful; see the notes after them.", "values": {"sites": {"La1": {"Vzz_1e21_V_per_m2": -4.74, "asymmetry": 0.25, "isotope": "139La", "quadrupole_coupling_size_MHz": 23.6, "highest_NQR_line_MHz": 5.02}, "La2": {"Vzz_1e21_V_per_m2": -1.66, "asymmetry": 0.88, "isotope": "139La", "quadrupole_coupling_size_MHz": 8.26, "highest_NQR_line_MHz": 1.62}, "Al1": {"Vzz_1e21_V_per_m2": 1.19, "asymmetry": 0.39, "Vzz_axis": "along a", "isotope": "27Al", "quadrupole_coupling_size_MHz": 4.21, "highest_NQR_line_MHz": 1.23}, "Al2": {"Vzz_1e21_V_per_m2": 1.69, "asymmetry": 0.14, "Vzz_axis": "along a", "isotope": "27Al", "quadrupole_coupling_size_MHz": 5.98, "highest_NQR_line_MHz": 1.79}, "Ge": {"Vzz_1e21_V_per_m2": -3.13, "asymmetry": 0.01, "isotope": "73Ge", "quadrupole_coupling_size_MHz": 14.8, "highest_NQR_line_MHz": 2.47}}}, "structure": {"cell": {"a": 4.17, "b": 27.111, "c": 4.58}, "sites": [["La", "4c", 0, 0.0744, 0.25], ["La", "4c", 0, 0.705, 0.25], ["Al", "4c", 0, 0.3814, 0.25], ["Al", "4c", 0, 0.4766, 0.25], ["Ge", "4c", 0, 0.8268, 0.25]], "relaxed_in": "r²SCAN", "starting_structure": "a calculated one from the Materials Project"}, "ground_state": {"method": "r²SCAN", "program": "dft", "energy_above_hull_meV_per_atom": 2, "magnetic_order": "ferromagnetic", "kind_of_order_is_decided_in_this_method": false}, "notes_on_the_results": {"notes": ["By Löwdin's projections, Al1's p orbital along the axis of Vzz holds 0.66 electrons, and the two across it 0.79 each on average; Al2's p orbital along the axis of Vzz holds 0.77 electrons, and the two across it 0.77 each on average. These counts move charge from anions to cations, so they compare only between sites with like neighbours, and to about 0.03 electron. So small an imbalance says little about the gradient.", "At La1, La2 and Ge, a coarser mesh of k-points may change the gradient by up to a quarter, or by 0.04 × 10²¹ V/m² where it is small.", "Where the asymmetry is near 1, Vzz's sign and axis say little.", "The remaining notes are on the crystal's structure and ground state.", "The magnetic order is undecided, since the lowest states are too close to rank with confidence."]}, "run_times": {"this_property": ["r²SCAN single point with electric field gradients, 2 runs (10 atoms, spin-polarised): 70 s (720 k-points) and 75 s (1,600 k-points) on 16 vCPUs.", "r²SCAN single point (10 atoms, 432 k-points, spin-polarised): 32 s on 16 vCPUs (AMD EPYC).", "Together these used 47 vCPU-minutes."]}}